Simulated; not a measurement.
{"formula": "MgIn2Te4", "space_group": "P-42m", "property": "band gap under pressure", "method": {"name": "r²SCAN+rVV10, from cells of slightly less and more volume with the shape and atoms relaxed, at 0 K", "program": "dft", "known_error": "In our tests of r²SCAN on nine mostly stiff crystals without moments, the gap's dE/d ln V was on average 1.0 eV from the measured one and its dE/dP 7 meV per GPa, though a soft crystal's error per GPa can be many times that."}, "notes": ["The slopes leave out spin–orbit coupling, which can change them.", "The remaining notes are on the crystal's structure and ground state.", "The gap in r²SCAN+rVV10 is typically 20 to 30% too narrow, by our tests.", "With spin–orbit coupling a gap in r²SCAN+rVV10 is usually too narrow, so it needn't be nearer the real one than the gap without."], "structure": {"cell": {"a": 6.244, "c": 6.311}, "sites": [["Mg", "1a", 0, 0, 0], ["In", "2f", 0.5, 0, 0.5], ["Te", "4n", 0.2717, 0.2717, 0.2261]], "relaxed_in": "r²SCAN+rVV10", "starting_structure": "a calculated one from the Alexandria database"}, "values": {"gap_slope_with_pressure_meV_per_GPa": 50.1, "gap_slope_with_log_volume_eV": -1.49, "least_direct_gap_slope_with_log_volume_eV": -1.49, "hydrostatic_bulk_modulus_GPa": 29.8}, "ground_state": {"method": "r²SCAN+rVV10", "program": "dft", "energy_above_hull_meV_per_atom": 0, "band_gap_eV": 1.26, "band_gap_with_spin_orbit_eV": 1.02, "magnetic_order": "none"}, "notes_on_the_results": {"notes": ["With 2% less and more volume (steps of 0.02 in ln V), and the shape and atoms relaxed, the pressure changes by +0.63 and −0.56 GPa, which is a bulk modulus of 29.8 GPa. Each 1% of volume changes a by 0.27% and c by 0.47%.", "The r²SCAN+rVV10 gap changes by +29 meV when squeezed and by −31 meV when stretched, so dE/d ln V is −1.49 eV and dE/dP is 50.1 meV per GPa.", "The gap stays direct, so the least direct gap has nearly the same slope."]}, "run_times": {"this_property": ["r²SCAN+rVV10 relaxation in a fixed cell, 5 runs (7 atoms, 150 k-points): from 6 s (1 step) to 8 s (2 steps) on 16 vCPUs, summing to 36 s.", "r²SCAN+rVV10 single point with band energies, 3 runs (7 atoms, 36 k-points, bands at 52 k-points): 8 to 13 s each on 4 vCPUs, summing to 29 s.", "Together these used 12 vCPU-minutes."]}}